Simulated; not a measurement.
{"formula": "RuAl14", "space_group": "P4_2/mnm", "property": "electric field gradients and quadrupole couplings", "method": {"name": "r²SCAN", "program": "dft", "known_error": "In our tests on 74 crystals, 83 quadrupole couplings of various elements lay typically 10% from the measured ones, and within 25% four times in five, though small ones can be far off."}, "notes": ["The gradients are for atoms at rest. Vzz is the tensor's principal value of largest size. A coupling is the size of eQVzz/h, for the isotope's tabulated quadrupole moment Q (Stone, IAEA, INDC(NDS)-0833, 2021). A site's number counts its element's sites in the structure's order."], "caution": "Some of these results are doubtful; see the notes after them.", "structure": {"cell": {"a": 9.649, "c": 5.068}, "sites": [["Ru", "2a", 0, 0, 0], ["Al", "4f", 0.4039, 0.4039, 0], ["Al", "8i", 0.0693, 0.7391, 0], ["Al", "8i", 0.131, 0.4518, 0], ["Al", "8j", 0.1732, 0.1732, 0.2513]], "relaxed_in": "r²SCAN", "starting_structure": "a calculated one from the Open Quantum Materials Database"}, "values": {"sites": {"Ru": {"Vzz_1e21_V_per_m2": 1.37, "asymmetry": 0.3, "isotope": "101Ru", "quadrupole_coupling_size_MHz": 15.3, "highest_NQR_line_MHz": 4.5}, "Al1": {"Vzz_1e21_V_per_m2": -0.12, "asymmetry": 0.42, "Vzz_axis": "at right angles to c (towards a neighbouring Al)", "isotope": "27Al", "quadrupole_coupling_size_MHz": 0.423, "highest_NQR_line_MHz": 0.123}, "Al2": {"Vzz_1e21_V_per_m2": -1.63, "asymmetry": 0.14, "Vzz_axis": "at right angles to c", "isotope": "27Al", "quadrupole_coupling_size_MHz": 5.79, "highest_NQR_line_MHz": 1.73}, "Al3": {"Vzz_1e21_V_per_m2": -1.6, "asymmetry": 0.06, "Vzz_axis": "at right angles to c", "isotope": "27Al", "quadrupole_coupling_size_MHz": 5.68, "highest_NQR_line_MHz": 1.7}, "Al4": {"Vzz_1e21_V_per_m2": -2.08, "asymmetry": 0.7, "Vzz_axis": "at 20° to its shortest bond (to Al)", "isotope": "27Al", "quadrupole_coupling_size_MHz": 7.37, "highest_NQR_line_MHz": 2.05}}}, "ground_state": {"method": "r²SCAN", "program": "dft", "energy_above_hull_meV_per_atom": 100, "magnetic_order": "none"}, "notes_on_the_results": {"notes": ["At Al1, a coarser mesh of k-points changes the gradient by 16%.", "By Löwdin's projections, Al2's p orbital along the axis of Vzz holds 0.75 electrons, and the two across it 0.67 each on average; Al3's p orbital along the axis of Vzz holds 0.74 electrons, and the two across it 0.67 each on average; Al4's p orbital along the axis of Vzz holds 0.74 electrons, and the two across it 0.67 each on average. These counts move charge from anions to cations, so they compare only between sites with like neighbours, and to about 0.03 electron. In our tests an imbalance of under 0.2 electron followed the gradient poorly.", "At Ru, a coarser mesh of k-points may change the gradient by up to a quarter, or by 0.04 × 10²¹ V/m² where it is small."]}, "run_times": {"this_property": ["r²SCAN single point with electric field gradients, 2 runs (30 atoms): 7 s (250 k-points) and 7 s (108 k-points) on 16 vCPUs.", "r²SCAN single point (30 atoms, 180 k-points): 12 s on 16 vCPUs (AMD EPYC).", "Together these used 6.9 vCPU-minutes."]}}